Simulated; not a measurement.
{"formula": "SrPtO3", "space_group": "Cmcm", "property": "spin–orbit splittings at the band edges", "method": {"name": "r²SCAN with spin–orbit coupling", "program": "dft", "known_error": "In our tests on 11 semiconductors with no atom heavier than tellurium, r²SCAN's split-off energies were typically 5% under the measured ones (in Carrier and Wei, arXiv:cond-mat/0403409), while its gaps are usually too narrow, and its spin splittings have had only one test against measurement (Sakano et al., arXiv:1205.3005)."}, "notes": ["The bands, and so the gap, were made self-consistent with spin–orbit coupling, with no atom moved.", "The crystal has an inversion, which with time reversal keeps every level twofold, so no band's spins are split.", "Coordinates of k are in the reciprocal axes of the conventional cell.", "The remaining notes are on the crystal's structure and ground state.", "In our tests on compounds of Rh, Ir, Pd, Pt or Au with oxygen or a halogen, the gap in r²SCAN was typically 30 to 50% narrower than HSE06's, which may itself be too wide."], "values": {"r²SCAN_gap_without_the_coupling_eV": 1.38, "r²SCAN_gap_with_the_coupling_eV": 1.44, "valence_top_at": "near k = (0.45, 1, 0)", "conduction_bottom_at": "near k = (0.37, 1, 0.25)", "valence_spin_splitting_meV": 0, "valence_spin_splitting_coefficient_α_eV_Å": 0, "conduction_spin_splitting_meV": 0, "conduction_spin_splitting_coefficient_α_eV_Å": 0}, "structure": {"cell": {"a": 3.206, "b": 10.28, "c": 7.56}, "sites": [["Sr", "4c", 0, 0.2483, 0.25], ["Pt", "4a", 0, 0, 0], ["O", "4c", 0, 0.9275, 0.25], ["O", "8f", 0, 0.3786, 0.5436]], "relaxed_in": "r²SCAN", "starting_structure": "a calculated one from the Open Quantum Materials Database"}, "ground_state": {"method": "r²SCAN", "program": "dft", "energy_above_hull_meV_per_atom": 0, "magnetic_order": "none"}, "notes_on_the_results": {"notes": ["Without the coupling, neither edge is a threefold level that lies clear of the other bands, so no split-off energy is given."]}, "run_times": {"this_property": ["r²SCAN+SOC single point with band energies (10 atoms, 80 k-points, with a search for the band edges over many further k-points): 16 s on 16 vCPUs (AMD EPYC)."]}}